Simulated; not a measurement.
{"formula": "Fe4Sb3", "space_group": "C2/m", "property": "Mössbauer parameters", "of": {"nucleus": "121Sb"}, "method": {"name": "r²SCAN", "program": "dft", "known_error": "In our tests its isomer shifts missed 16 measured ones by 0.5 mm/s on average, and its quadrupole couplings missed 83 measured ones of various elements, three of them Sb's, by 10% in the median."}, "notes": ["The parameters are for atoms at rest. Velocities are for the γ ray of 37.13 keV. The coupling is eQVzz, for the ground level's tabulated quadrupole moment Q of −543 mb (Stone, IAEA, INDC(NDS)-0833, 2021). A site's number counts its element's sites in the structure's order.", "The hyperfine field rests on the calculated magnetic order, leaves out its orbital and dipolar parts, and isn't given as a value. At Sb in Pd₂MnSb it was 15% too large (Phys. Rev. C 13, OSTI 7362589).", "The isomer shift is against InSb, from the density at the nucleus by a straight line that is fitted to the measured shifts of 16 sites. In our tests that line put InSb itself at +0.47 mm/s, and not at zero. How well it ranks similar crystals hasn't been tested.", "Spin–orbit coupling is left out, which can move the gradients at and beside Sb. In our tests it moved some heavy elements' by next to nothing, and Bi's in Bi₂Se₃ by over half.", "The gradients are those of the magnetic state, whose order, uneven filling of the orbitals or slight distortion can give a site a gradient or an asymmetry that the structure's symmetry forbids.", "Where the asymmetry is near 1, the signs and Vzz's axis say little.", "The remaining notes are on the crystal's structure and ground state.", "r²SCAN puts the magnetic metals Cr, Fe and Co too low in energy beside many of their compounds, so one that has been made can seem unstable, most of all where that element is among its competing phases.", "r²SCAN can give a metal moments that are too large, or that the real one lacks, and can choose the wrong order."], "caution": "Some of these results are doubtful; see the notes after them.", "structure": {"cell": {"a": 12.695, "b": 4.01, "c": 10.292, "beta": 108.14}, "sites": [["Fe", "2a", 0, 0, 0], ["Fe", "2c", 0, 0, 0.5], ["Fe", "4i", 0.2071, 0, 0.1564], ["Fe", "4i", 0.396, 0, 0.5396], ["Fe", "4i", 0.4125, 0, 0.3127], ["Sb", "4i", 0.0441, 0, 0.2646], ["Sb", "4i", 0.2223, 0, 0.6516], ["Sb", "4i", 0.3639, 0, 0.031]], "relaxed_in": "r²SCAN", "starting_structure": "a guess, made by putting other elements into a known structure and scaling its cell"}, "values": {"sites": {"Sb1": {"isomer_shift_mm_per_s": 0.46, "quadrupole_coupling_mm_per_s": 5.95, "Vzz_1e21_V_per_m2": -13.6, "asymmetry": 0.08, "Vzz_axis": "towards a neighbouring Fe", "contact_hyperfine_field_T": null}, "Sb2": {"isomer_shift_mm_per_s": 0.33, "quadrupole_coupling_mm_per_s": -3.04, "Vzz_1e21_V_per_m2": 6.94, "asymmetry": 0.89, "Vzz_axis": "towards a neighbouring Fe", "contact_hyperfine_field_T": null}, "Sb3": {"isomer_shift_mm_per_s": -0.06, "quadrupole_coupling_mm_per_s": 4.93, "Vzz_1e21_V_per_m2": 11.2, "asymmetry": 0.99, "contact_hyperfine_field_T": null}}, "mean_isomer_shift_mm_per_s": 0.24}, "ground_state": {"method": "r²SCAN", "program": "dft", "energy_above_hull_meV_per_atom": 102, "magnetic_order": "ferromagnetic"}, "notes_on_the_results": {"notes": ["At Sb1 the calculation gives a contact hyperfine field of +59.7 T, counted as positive along the crystal's net spin moment.", "At Sb2 the calculation gives a contact hyperfine field of +72.9 T, counted as positive along the crystal's net spin moment.", "At Sb3 the asymmetry is so near 1 that the quadrupole coupling and Vzz have no sign.", "At Sb3 the calculation gives a contact hyperfine field of +68.6 T, counted as positive along the crystal's net spin moment.", "By Löwdin's projections, Sb1's valence shell holds 1.71 s and 3.68 p electrons, of which the p orbital along the axis of Vzz holds 1.31 electrons, and the two across it 1.19 each on average; Sb2's valence shell holds 1.74 s and 3.78 p electrons, of which the p orbital along the axis of Vzz holds 1.21 electrons, and the two across it 1.28 each on average; Sb3's valence shell holds 1.74 s and 3.62 p electrons, of which the p orbital along the axis of Vzz holds 1.29 electrons, and the two across it 1.17 each on average. These counts move charge from anions to cations, so they compare only between sites with like neighbours, and to about 0.03 electron. In our tests an imbalance of under 0.2 electron followed the gradient poorly. In a few test crystals an s electron was worth about −19 mm/s of shift, and a p electron +1.", "The remaining notes are on the crystal's structure and ground state.", "The crystal's relaxation moved far from the starting structure."]}, "run_times": {"this_property": ["r²SCAN single point with electric field gradients, 2 runs (14 atoms, spin-polarised): 1.9 min (400 k-points) and 4.0 min (768 k-points) on 16 vCPUs (Intel Xeon).", "r²SCAN single point (14 atoms, 400 k-points, spin-polarised): 2.9 min on 16 vCPUs (Intel Xeon).", "Together these used 2.3 vCPU-hours."]}}